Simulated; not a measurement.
{"formula": "LaCoGe", "space_group": "Pnma", "property": "magnetic ground state among collinear orders", "method": {"name": "r²SCAN", "program": "dft", "known_error": "On metals of V to Ni other than oxides and halides in our tests, it told rightly whether a magnet has a net moment or is an antiferromagnet in 82 of 96, made strong magnets' net moments 14% too large on average, and gave moments to 13 of 22 that have no magnetic order. Its competing phases and elements may have used any of our builds. Put on one zero, their energies agreed within 0.13 meV per atom in nine of ten, but about one magnetic run in fifty ended in another state."}, "notes": ["The moments are spins alone, and a site's is that within a sphere whose radius is about 0.4 of its atom's shortest bond.", "r²SCAN puts the magnetic metals Cr, Fe and Co too low in energy beside many of their compounds, so one that has been made can seem unstable, most of all where that element is among its competing phases.", "Plain r²SCAN's moments in the antiferromagnetic metals that we tested were about right where the measured ones are large, but 1 to 2 μB too high where those are about 2 μB or less. Plain r²SCAN also gives moments, small or large, to many metals that have no magnetic order."], "caution": "Some of these results are doubtful; see the notes after them.", "structure": {"cell": {"a": 7.618, "b": 4.547, "c": 6.814}, "sites": [["La", "4c", 0.0329, 0.25, 0.1807], ["Co", "4c", 0.3575, 0.25, 0.926], ["Ge", "4c", 0.1846, 0.25, 0.6123]], "relaxed_in": "r²SCAN", "starting_structure": "a calculated one from the Alexandria database"}, "values": {"magnetic_order": "antiferromagnetic", "kind_of_order_is_decided_in_this_method": true, "net_moment_μB_per_formula_unit": 0.0, "site_moments_μB": {"Co": [1.46, -1.46]}, "list_of_orders": [{"order": "the ground state's order (spins opposed in none of the Co–Co pairs at 3.33 Å, all at 4.45 Å, none at 4.53 Å and all at 4.55 Å)", "energy_meV_per_magnetic_atom": -75}, {"order": "spins opposed in none of the Co–Co pairs at 3.33 Å, half at 4.45 Å, none at 4.53 Å and half at 4.55 Å", "energy_meV_per_magnetic_atom": -53}, {"order": "spins opposed in half of the Co–Co pairs at 3.33 Å, half at 4.45 Å, all at 4.53 Å and half at 4.55 Å", "energy_meV_per_magnetic_atom": -41}, {"order": "spins opposed in half of the Co–Co pairs at 3.33 Å, half at 4.45 Å, all at 4.53 Å and none at 4.55 Å", "energy_meV_per_magnetic_atom": -40}, {"order": "spins opposed in all of the Co–Co pairs at 3.33 Å, all at 4.45 Å, none at 4.53 Å and none at 4.55 Å", "energy_meV_per_magnetic_atom": -27}, {"order": "parallel spins", "energy_meV_per_magnetic_atom": 0}]}, "ground_state": {"method": "r²SCAN", "program": "dft", "energy_above_hull_meV_per_atom": 107}, "notes_on_the_results": {"notes": ["By their coarse meshes of k-points, the list's energies can be several meV off.", "Another structure of this formula, a measured one (COD 1528194) in space group P4/nmm, lies 71 meV per atom below the crystal.", "Spins are parallel out to 3.30 Å, and opposed in all of the Co–Co pairs at 4.41 Å and in all at 4.50 Å. The spins form (100) layers 1.6 to 2.2 Å apart, two up and two down.", "This is the lowest state found from 14 collinear starts. The list's distances and energies, per Co, are from rougher runs with fewer k-points, on the structure relaxed from parallel spins. With the two compared states relaxed and with the full k-points, this state lies 89 meV per Co below parallel spins. The list leaves out further states, from −38 up."]}}